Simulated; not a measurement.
{"formula": "Sc4NS3", "space_group": "Cmmm", "property": "optical response and colour of a metal", "method": {"name": "r²SCAN", "program": "dft", "known_error": "In our tests on 21 metals, its reflectance near 633 nm missed the measured one by 4 percentage points in the median, but by 19 to 28 in copper, TiN and AuAl₂, and in an earlier test by 38 in VN."}, "notes": ["The spectrum is that of independent particles, without local fields or spin–orbit coupling. The free electrons' damping isn't calculated, but taken as 0.1 eV. The transitions between bands are smeared by 0.1 eV, and their lifetimes, which would smooth peaks and dips, are left out.", "A reflectance is a flat surface's at normal incidence, and the colour is that of its mirror reflection in daylight. They and ε are means over polarisations. The film is free-standing and has that mean ε, and the sunlight is AM1.5G. The sphere is far smaller than the wavelength, and a value for a range is a mean over photon energy. The dip is the lowest clear local minimum from 390 to 750 nm, and its place is only rough.", "The lowest plasmon is taken as the first energy at which ε₁ rises through zero with an ε₂ under 2, or under 5 if that zero is sharp. The strongest peak of energy loss can lie far higher. Over 8 eV ε₁ often grazes zero, so the plasmon can be many eV wide, and another zero could have counted. Its energy hasn't been tested against measurement."], "structure": {"cell": {"a": 7.242, "b": 10.123, "c": 3.519}, "sites": [["Sc", "4g", 0.288, 0, 0], ["Sc", "4j", 0, 0.2765, 0.5], ["N", "2c", 0.5, 0, 0.5], ["S", "2d", 0, 0, 0.5], ["S", "4e", 0.25, 0.25, 0]], "relaxed_in": "r²SCAN", "starting_structure": "a calculated one from the Alexandria database"}, "values": {"unscreened_plasma_energy_of_free_electrons_eV": 3.35, "least_unscreened_plasma_energy_over_polarisations_eV": 2.96, "polarisation_of_plasmon_and_onset": "along c", "lowest_plasmon_eV": 19.36, "interband_onset_eV": null, "reflectance_percent": {"450 nm": 16, "550 nm": 31, "633 nm": 52, "650 nm": 55}, "permittivity_at_633_nm": {"ε1": -3.6, "ε2": 5.5}, "dip_in_reflectance": {"wavelength_nm": 450, "reflectance_percent": 16}, "interband_ε2": {"0.5 eV": 48, "0.75 eV": 38, "1 eV": 23, "1.25 eV": 14, "1.5 eV": 11, "2 eV": 4.8, "3 eV": 3.2, "5 eV": 7.7}, "plasmonic_quality_−ε1/ε2_at_633_nm": 0.65, "colour_CIELAB": {"L*": 65, "a*": 12, "b*": 28, "C*": 31}, "sunlight_absorbed_by_an_opaque_piece_percent": 51, "daylight_through_a_10_nm_film_percent": 65, "width_of_hyperbolic_range_eV": 0.0, "absorption_of_a_small_sphere_in_water_um2_per_um3": {"400 to 700 nm": 29, "700 to 1350 nm": 10}, "mean_interband_ε2_from_800_to_2500_nm": 26}, "ground_state": {"method": "r²SCAN", "program": "dft", "energy_above_hull_meV_per_atom": 71, "magnetic_order": "none"}, "notes_on_the_results": {"notes": ["The free electrons' plasma energy is 3.35 eV (3.0 along a, 3.4 along b and 3.7 along c). The plasmon is given for light polarised along c, where the crystal conducts best. That polarisation's ε₁ first rises through zero at 2.47 eV, but with an ε₂ of 2.4 that is too damped to count as a plasmon. With such a loss a zero counts only if its width is under a fifth of its energy, and this one's width is 0.62 eV. The lowest zero that is sharp, or has little loss, is the plasmon at 19.36 eV.", "Up to 8 eV, the mean ε₂ of the transitions between bands has local peaks of 47 at 0.6 eV and 8.1 at 6.7 eV. For light polarised along c, the ε₂ of the transitions between bands is already over 1 at 0.3 eV, the lowest energy that is looked at, so no onset is given. A clear window, in which it stays under 1 just above the plasmon, is looked for only where the plasmon lies under 5 eV.", "At 633 nm, by axis, ε is −2.7 + 6.5i along a, −3.5 + 5.9i along b and −4.5 + 4.0i along c. Depending on the polarisation, it reflects 46% along a, 50% along b and 60% along c, a contrast of 14 points.", "Between 0.5 and 5 eV, a small sphere of it in water absorbs with its most prominent peak at 2.08 eV, where its cross-section for each volume is 47 μm² per μm³ and ε is −3.0 + 3.6i for the polarisation that absorbs most. The sphere's plasmon needs ε₁ near −3.5 and a small ε₂.", "From 7.33 eV to 7.65 eV, ε₁ is negative for one polarisation and positive for another, and that is the widest of several such stretches. But to count as hyperbolic it has to be larger in size than ε₂ in both, and no such range is 0.05 eV wide. Within that stretch it comes nearest at 7.48 eV, where ε is −0.42 + 7.0i along a, −0.62 + 7.0i along b and 0.54 + 6.4i along c."]}, "run_times": {"this_property": ["r²SCAN single point with independent-particle optics (8 atoms, 432 k-points, 94 bands, k·p interpolation between the k-points): 64 s on 4 vCPUs (AMD EPYC)."]}}